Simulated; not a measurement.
{"formula": "Sm2RuGe2", "space_group": "C2/m", "property": "Mössbauer parameters", "of": {"nucleus": "99Ru"}, "method": {"name": "r²SCAN", "program": "our DFT code", "known_error": "These runs use our DFT code's usual PAW data, as the ground state did."}, "notes": ["The parameters are for atoms at rest. Velocities are for the γ ray of 89.4 keV. The coupling is eQVzz, for the excited level's tabulated quadrupole moment Q of +231 mb (Stone, IAEA, INDC(NDS)-0833, 2021).", "The hyperfine field rests on the calculated magnetic order, leaves out its orbital and dipolar parts, which can be as large, and isn't given as a value. In our tests on two oxides, with parallel spins, it was 0.9 and 2.9 times the measured one.", "The isomer shift is against Ru metal, from the density at the nucleus by a straight line that is fitted to the measured shifts of 11 sites. Four of those are complex ions, which we calculated in salts of our own choice. We haven't compared this nucleus's calculated couplings with measured ones. Any hyperfine field from the 4f moments of Sm is left out.", "The gradients are those of the magnetic state, whose order, uneven filling of the orbitals or slight distortion can give a site a gradient or an asymmetry that the structure's symmetry forbids.", "The remaining notes are on the crystal's structure and ground state.", "Sm is calculated as trivalent, with its 4f electrons held in the core, so their moment and levels are left out. Its PAW file is pslibrary's, regenerated with an added f projector that was set by agreement with VASP."], "caution": "The crystal's structure or ground state is in some doubt; see the notes after the results.", "values": {"sites": {"Ru": {"isomer_shift_mm_per_s": -0.42, "quadrupole_coupling_mm_per_s": -0.35, "Vzz_1e21_V_per_m2": -4.5, "asymmetry": 0.73, "Vzz_axis": "at 62° to its shortest bond (to Ge)", "contact_hyperfine_field_T": null}}}, "structure": {"cell": {"a": 11.024, "b": 4.314, "c": 10.427, "beta": 119.22}, "sites": [["Sm", "4i", 0.0018, 0, 0.1735], ["Sm", "4i", 0.1849, 0, 0.6082], ["Ru", "4i", 0.2731, 0, 0.1241], ["Ge", "4i", 0.3473, 0, 0.933], ["Ge", "4i", 0.4948, 0, 0.6273]], "relaxed_in": "r²SCAN", "starting_structure": "a measured one from the Crystallography Open Database"}, "ground_state": {"method": "r²SCAN", "program": "our DFT code", "energy_above_hull_meV_per_atom": 16, "magnetic_order_without_4f_moments": "ferromagnetic", "kind_of_order_is_decided_in_this_method": false}, "notes_on_the_results": {"notes": ["At Ru the calculation gives a contact hyperfine field of −1.5 T, counted as positive along the crystal's net spin moment.", "By Löwdin's projections in our DFT code, Ru's d orbitals hold 7.46 electrons, and dxy + dx²−y² − (dxz + dyz)/2 − dz² is −0.12, with z along the axis of Vzz. These counts move charge from anions to cations, so they compare only between sites with like neighbours, and to about 0.03 electron. A positive imbalance makes Vzz more positive, but uneven p orbitals, which aren't counted, often outweigh it.", "The remaining notes are on the crystal's structure and ground state.", "The magnetic order is undecided, since the lowest states are too close to rank with confidence. DFT often gives a metal weak moments, outside its 4f shells, that the real one lacks, so this one's may not be real."]}, "run_times": {"this_property": ["Our DFT code, r²SCAN single point with electric field gradients (10 atoms, 2,100 k-points, spin-polarised): 7.3 min on 16 vCPUs (Intel Xeon).", "Our DFT code, r²SCAN single point with electric field gradients on a coarser k-mesh as a check (10 atoms, 900 k-points, spin-polarised): 2.0 min on 16 vCPUs (Intel Xeon).", "Our DFT code, r²SCAN single point, 2 runs (10 atoms, 480 k-points, spin-polarised): 72 to 80 s each on 16 vCPUs (AMD EPYC).", "Together these used 3.2 vCPU-hours."]}}